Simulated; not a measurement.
{"formula": "Sr(NO3)2", "space_group": "Pa-3", "property": "relaxed structure and ground state", "method": {"name": "r²SCAN", "program": "dft", "in_general": "The crystal is relaxed with density functional theory in a plane-wave PAW code, using r²SCAN, a meta-GGA functional, with spin. DFT starts from a learned potential's guess (PET-MAD or PET-OMat) where that lies near the starting structure, and from the starting structure too where the guess goes far. A few collinear magnetic orders are tried wherever a moment survives, and the relaxation keeps the starting symmetry unless such an order lowers it. All this is at 0 K, for perfectly ordered crystals, without zero-point energy, spin–orbit coupling, a Hubbard U or long-range dispersion forces."}, "structure": {"cell": {"a": 7.768}, "sites": [["Sr", "4a", 0, 0, 0], ["N", "8c", 0.3411, 0.3411, 0.3411], ["O", "24d", 0.0275, 0.7298, 0.7805]], "relaxed_in": "r²SCAN", "starting_structure": "a measured one from the Crystallography Open Database", "before_relaxation": {"space_group": "Pa-3", "cell": {"a": 7.781}, "sites": [["Sr", "4a", 0, 0, 0], ["N", "8c", 0.3451, 0.3451, 0.3451], ["O", "24d", 0.0246, 0.7262, 0.785]]}}, "values": {"volume_Å3_per_atom": 13.02, "density_g_per_cm3": 3.0, "formation_energy_eV_per_atom": -1.171, "cohesive_energy_eV_per_atom": 4.33, "band_gap_eV": 4.4, "least_direct_gap_eV": 4.4, "magnetic_order": "none"}, "measured": ["Measured at an unlisted temperature: a = 7.781 Å (Nowotny and Heger, Acta Crystallographica C, 1983; COD 9011344). The relaxed volume is 0.5% smaller. In the measured cell, the relaxed fractional coordinates put every atom within 0.06 Å of its measured place."], "notes_on_the_results": {"notes": ["Relaxed Sr(NO₃)₂: space group Pa-3, 36 atoms in the primitive cell, 13.02 Å³ per atom, 3.00 g/cm³", "Neighbours: Sr has 12 O (6 at 2.71 and 6 at 2.82 Å) [distorted SrO₁₂ cuboctahedron]. N has 3 O at 1.25 Å. O has 1 N at 1.25 Å and 2 Sr at 2.71 and 2.82 Å.", "Formation energy: −1.171 eV per atom, from fcc Sr (space group Fm-3m, ferromagnetic in r²SCAN, unlike the real metal; the moments lower it by about 8 meV per atom), N₂ molecules and O₂ molecules.", "Magnetism: no moments survive from a start with parallel spins.", "Band gap (r²SCAN): 4.40 eV, direct, at Γ."]}, "run_times": {"this_calculation": ["The learned potential PET-MAD, first guess at the structure, which DFT may not use (36 atoms): 12 s on 4 vCPUs (Intel Xeon).", "r²SCAN single point (36 atoms, 3×3×3 k-mesh, spin-polarised): 24 s on 4 vCPUs (AMD EPYC).", "r²SCAN single point (36 atoms, 5×5×5 k-mesh): 4 s on 16 vCPUs (AMD EPYC).", "r²SCAN relaxation (36 atoms, 3×3×3 k-mesh, 6 steps): 35 s on 4 vCPUs (Intel Xeon 6975P-C).", "r²SCAN single point with band energies (36 atoms, 3×3×3 k-mesh, bands at 22 k-points): 7 s on 16 vCPUs (AMD EPYC).", "r²SCAN single point with band energies (36 atoms, 3×3×3 k-mesh, bands at 2 k-points): 10 s on 4 vCPUs (Intel Xeon 6975P-C).", "Together these used 8.3 vCPU-minutes."]}}